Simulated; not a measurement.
{"formula": "Sr8IrAu2", "space_group": "C2/m", "property": "one free layer's structure and bands, and the energy to peel it off the crystal", "method": {"name": "r²SCAN+rVV10", "program": "dft", "known_error": "In our tests its exfoliation energies lay within the wide scatter of measurements for three crystals and 35% under the one measurement for a fourth, and of gapless layers only graphene has been compared, whose work function it put 0.3 eV too low."}, "notes": ["The layer's values leave out spin–orbit coupling.", "The layer was relaxed with about 14 Å of vacuum between its images, keeping its symmetry, and wasn't tested for distortions or unstable vibrations. Its cell is converged to about 0.3% by its stress, with any steps made between relaxations in fixed cells.", "The space group and the ground state are the bulk crystal's, as are the sizes of the errors in the later notes, though their warnings about the method hold for the layer too."], "caution": "Some of these results are doubtful; see the notes after them.", "structure": {"free_layer": {"layer_group_in_its_standard_setting": "c2/m11", "cell": {"a": 8.321, "b": 8.321, "gamma": 115.42}, "columns": ["element", "x", "y", "height_Å"], "atoms": [["Sr", 0.6191, 0.3809, -2.579], ["Sr", 0.1238, 0.8762, -2.307], ["Sr", 0.1127, 0.3563, -1.167], ["Sr", 0.6437, 0.8873, -1.167], ["Sr", 0.3563, 0.1127, 1.167], ["Sr", 0.8873, 0.6437, 1.167], ["Sr", 0.8762, 0.1238, 2.307], ["Sr", 0.3809, 0.6191, 2.579], ["Ir", 0.0, 0.0, 0.0], ["Au", 0.7335, 0.2665, -0.07], ["Au", 0.2665, 0.7335, 0.07]], "relaxed_in": "r²SCAN+rVV10"}, "bulk_crystal": {"cell": {"a": 14.3, "b": 8.743, "c": 7.436, "beta": 91.19}, "sites": [["Sr", "4i", 0.1207, 0, 0.3189], ["Sr", "4i", 0.3716, 0, 0.659], ["Sr", "8j", 0.1181, 0.2401, 0.8398], ["Ir", "2a", 0, 0, 0], ["Au", "4i", 0.2566, 0, 0.9989]], "relaxed_in": "r²SCAN+rVV10", "starting_structure": "a calculated one from the Alexandria database"}}, "values": {"exfoliation_energy_meV_per_Å2": 43.0, "exfoliation_energy_meV_per_atom": 244, "layer_band_gap_eV": 0.0, "layer_states_at_fermi_level_per_eV_per_atom": 0.64, "layer_work_function_eV": 2.67, "layer_magnetic_order": "none", "layer_thickness_between_outermost_nuclei_Å": 5.16, "layer_strain_when_freed_percent": {"least": -1.6, "greatest": 1.7}, "layer_spacing_in_the_crystal_Å": 7.43, "shortest_contact_between_layers_Å": 4.35}, "ground_state": {"method": "r²SCAN+rVV10", "program": "dft", "energy_above_hull_meV_per_atom": 68, "magnetic_order": "none"}, "notes_on_the_results": {"notes": ["Those differ slightly, which adds to the error of any difference between the runs, and can by itself fail a check.", "The shortest contact between the crystal's layers is Sr–Sr, which may be partly a chemical bond, unlike those in the van der Waals crystals of our tests."]}, "run_times": {"this_property": ["r²SCAN+rVV10 single point, 7 runs (11 atoms, 441 k-points): 15 s to 2.5 min each on 16 vCPUs, summing to 5.6 min.", "r²SCAN+rVV10 single point, 4 runs (11 atoms, 49 k-points, cell with vacuum): from 28 s to 2.8 min (spin-polarised) on 16 vCPUs (AMD EPYC), summing to 6.2 min.", "r²SCAN+rVV10 relaxation in a fixed cell, 4 runs (11 atoms, 49 k-points, spin-polarised, cell with vacuum): from 3.4 min (3 steps) to 26 min (6 steps) on 16 vCPUs (AMD EPYC), summing to 38 min.", "r²SCAN+rVV10 single point with band energies (11 atoms, 49 k-points, bands at 77 k-points, cell with vacuum): 62 s on 16 vCPUs (AMD EPYC).", "Together these used 14 vCPU-hours."]}}